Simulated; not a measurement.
{"formula": "Li2Pt", "space_group": "P6/mmm", "property": "electric field gradients and quadrupole couplings", "method": {"name": "r²SCAN", "program": "dft", "known_error": "These runs use's own PAW data, which differ from the ground state's."}, "notes": ["The gradients are for atoms at rest. Vzz is the tensor's principal value of largest size. A coupling is the size of eQVzz/h, for the isotope's tabulated quadrupole moment Q (Stone, IAEA, INDC(NDS)-0833, 2021).", "Spin–orbit coupling is left out, which can move the gradients at and beside Pt. In our tests it moved some heavy elements' by next to nothing, and Bi's in Bi₂Se₃ by over half.", "We haven't compared a gradient at Pt with measurement, so the known error doesn't cover it."], "caution": "Some of these results are doubtful; see the notes after them.", "structure": {"cell": {"a": 4.165, "c": 2.66}, "sites": [["Li", "2c", "1/3", "2/3", 0], ["Pt", "1b", 0, 0, 0.5]], "relaxed_in": "r²SCAN", "starting_structure": "a measured one from the Crystallography Open Database"}, "values": {"sites": {"Li": {"Vzz_1e21_V_per_m2": 0.05, "asymmetry": 0.0, "isotope": "7Li", "quadrupole_coupling_size_MHz": 0.047, "highest_NQR_line_MHz": 0.023}, "Pt": {"Vzz_1e21_V_per_m2": -29.4, "asymmetry": 0.0, "Vzz_axis": "along c (towards a neighbouring Pt)"}}}, "ground_state": {"method": "r²SCAN", "program": "dft", "energy_above_hull_meV_per_atom": 0, "magnetic_order": "none"}, "notes_on_the_results": {"notes": ["At Pt, a coarser mesh of k-points changes the gradient by 5%.", "By Löwdin's projections in the DFT code, Pt's d orbitals hold 9.41 electrons, and dxy + dx²−y² − (dxz + dyz)/2 − dz² is +0.18, with z along the axis of Vzz. These counts move charge from anions to cations, so they compare only between sites with like neighbours, and to about 0.03 electron. A positive imbalance makes Vzz more positive, but uneven p orbitals, which aren't counted, often outweigh it.", "The gradient at Pt is what is left of large parts that cancel.", "At Li, a coarser mesh of k-points may change the gradient by up to a quarter, or by 0.04 × 10²¹ V/m² where it is small."]}, "run_times": {"this_property": ["r²SCAN single point with electric field gradients (3 atoms, 30,618 k-points): 37 s on 4 vCPUs (Intel Xeon).", "r²SCAN single point with electric field gradients on a coarser k-mesh as a check (3 atoms, 12,400 k-points): 14 s on 4 vCPUs (Intel Xeon).", "r²SCAN single point (3 atoms, 6,400 k-points): 6 s on 4 vCPUs (AMD EPYC).", "Together these used 3.8 vCPU-minutes."]}}